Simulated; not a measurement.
{"material": "amorphous B₄₂Al₂₈Si₁₆Ca₁₄ oxynitride with 11% N", "family": "silicate glasses and oxynitrides", "design": {"base": "B", "second": "Si", "second_percent": 16, "third": "Al", "third_percent": 28, "fourth": "Ca", "fourth_percent": 14, "nitrogen": 11}, "nominal_atomic_percent": {"Al": 11.52, "B": 17.27, "Ca": 5.76, "N": 6.48, "O": 52.39, "Si": 6.58}, "method": "The learned potential PET-MAD-S 1.6 cooled 6 melts of about 98 atoms (starting temperature 3100 to 3600 K) at 85 to 100 K/ps, with its pressure corrected to DFT's, to 45% of their starting temperature, and then to 300 K in a few ps. r²SCAN+rVV10 then relaxed each glass's atoms and volume at 0 K. Springs kept the hot anions from pairing. So fast a quench leaves more disorder than a real glass has, and the composition may really crystallise or unmix. VASP then calculated the cells in r²SCAN+rVV10 at one k-point, without spin. A cell counts as relaxed if no force is over 0.15 eV/Å. A learned potential proposes how the ions follow a strain or a field, and directions in which it slides are pinned. That can leave one cell's modulus a fifth too high. The moduli are Voigt's averages, an upper bound. Neighbours are counted within 1.32 times the cation's usual distance to its three nearest anions, and their means are over the cations. The mean bond length averages each kind of bond's median. The formation energy is from the elements' crystals and molecules, whose runs had their own cutoff and k-meshes, with no correction. The electrons' responses are plain r²SCAN's. The spectrum is of independent electrons on a finer mesh, with the empty bands raised by HSE06's shift. Tauc's line is fitted where α is 30,000 to 200,000 per cm, and no gap is given where it ends well below the cells' lowest transitions. The index is at 633 nm, from ε∞ in a finite field, with that spectrum's dispersion.", "check_against_measurements": {"summary": "Against measurements on dense films and bulk glasses of oxides and oxynitrides, this method's mean error, and its root-mean-square error in a change, were: density 1% low and 5% (45 cases); Young's modulus 18% low and 21% (29 cases); index 1% high and 3% (34 cases); dielectric constant κ 3% low and 37% (76 cases); Tauc gap 13% low and 23% (31 cases, and 1 with no value). Over amorphous materials of all sorts, they were 1% high and 2% for 50 bond lengths, and 1% high and 13% for 53 coordination numbers. No formation energy or thermal conductivity was compared.", "properties": {"density": {"bar": "met", "least_change_taken_as_resolved": "12%"}, "Young's modulus": {"bar": "missed, with an error in a change of 21% (23% among films), against a bar of 11% and 64% for predicting no change", "least_change_taken_as_resolved": "26%"}, "refractive index": {"bar": "missed, with an error in a change of 4.1% among films, against a bar of 3.5% and 19% for predicting no change", "least_change_taken_as_resolved": "7%"}, "dielectric constant κ": {"bar": "missed, with an error in a change of 37% (45% among films), against a bar of 15% and 90% for predicting no change", "least_change_taken_as_resolved": "57%"}, "Tauc gap": {"bar": "missed, with an error in a change of 23%, against a bar of 9% and 39% for predicting no change", "least_change_taken_as_resolved": "26%"}, "mean bond length": {"bar": "missed, with an error in a change of 2.7% among films, against a bar of 2% and 22% for predicting no change", "least_change_taken_as_resolved": "4%"}, "mean coordination number": {"bar": "missed, with an error in a change of 13% (15% among films), against a bar of 10% and 69% for predicting no change", "least_change_taken_as_resolved": "17%"}}}, "density_g_per_cm3": {"mean": 2.496, "standard_error": 0.019, "cells": 6}, "youngs_modulus_gpa": {"mean": 71.678, "standard_error": 2.785, "cells": 5}, "refractive_index": {"mean": 1.611, "standard_error": 0.006, "cells": 4}, "static_dielectric_constant": {"mean": 7.015, "standard_error": 0.305, "cells": 4}, "tauc_gap_ev": {"mean": 5.886, "standard_error": 0.064, "cells": 4}, "mean_coordination": {"mean": 3.979, "standard_error": 0.029, "cells": 6}, "mean_bond_length_angstrom": {"mean": 1.784, "standard_error": 0.006, "cells": 6}, "formation_energy_ev_per_atom": {"mean": -2.716, "standard_error": 0.007, "cells": 6}, "reuss_lower_bound_on_youngs_modulus_gpa": 54.22, "neighbours": {"Al": {"N": {"number": 0.441, "median_distance_angstrom": 1.839}, "O": {"number": 3.721, "median_distance_angstrom": 1.771}}, "B": {"N": {"number": 0.588, "median_distance_angstrom": 1.438}, "O": {"number": 2.422, "median_distance_angstrom": 1.382}}, "Ca": {"N": {"number": 0.5, "median_distance_angstrom": 2.63}, "O": {"number": 6.0, "median_distance_angstrom": 2.427}}, "N": {"Al": {"number": 0.789, "median_distance_angstrom": 1.839}, "B": {"number": 1.579, "median_distance_angstrom": 1.438}, "Ca": {"number": 0.447, "median_distance_angstrom": 2.63}, "Si": {"number": 0.447, "median_distance_angstrom": 1.704}}, "O": {"Al": {"number": 0.816, "median_distance_angstrom": 1.771}, "B": {"number": 0.797, "median_distance_angstrom": 1.382}, "Ca": {"number": 0.658, "median_distance_angstrom": 2.427}, "Si": {"number": 0.448, "median_distance_angstrom": 1.625}}, "Si": {"N": {"number": 0.436, "median_distance_angstrom": 1.704}, "O": {"number": 3.564, "median_distance_angstrom": 1.625}}}, "spectrum": {"note": "Near and below the gap it includes the defect states that so fast a quench leaves.", "photon_energy_ev": [4.9, 5.4, 5.9, 6.4, 6.9, 7.4, 7.9, 8.4, 8.9], "epsilon_2": [0.002, 0.01, 0.045, 0.125, 0.265, 0.557, 0.898, 1.187, 1.54]}, "notes_on_the_results": {"remarks": ["Cell 5 gave no elastic constants. They came out unstable, which this method's noise can cause.", "HSE06's highest filled and lowest empty levels at Γ, which may be a defect's, lie 4.77, 4.21, 5.05, 5.05 eV apart in the cells. It puts the six levels on each side of the gap 1.05 eV further apart, on average, than r²SCAN does.", "Tauc's line is fitted to the cells' mean r²SCAN spectrum of independent electrons, raised by that much, where α is 30,000 to 200,000 cm⁻¹. α first reaches 10,000 cm⁻¹ at 6.15 eV and 100,000 cm⁻¹ at 7.30 eV.", "The cells' own indices are 1.611, 1.606, 1.602, 1.628, and those cells' mean density is 2.485 g/cm³."]}, "run_times": ["melt and quench on the learned potential PET-MAD-S 1.6 (with VASP's single points, to correct its pressure), 6 runs (95 to 102 atoms): 3,041 to 3,330 s each on 4 vCPUs (Intel Xeon).", "r²SCAN+rVV10 relaxation in VASP, 6 runs (95 to 102 atoms): 292 to 790 s each on 16 vCPUs (AMD EPYC, Intel Xeon).", "r²SCAN response to a field in VASP, 4 runs (97 to 102 atoms): 614 to 1,655 s each on 16 vCPUs (AMD EPYC, Intel Xeon).", "r²SCAN+rVV10 force constants in VASP, 4 runs (97 to 102 atoms): 441 to 781 s each on 16 vCPUs (AMD EPYC, Intel Xeon).", "r²SCAN+rVV10 elastic constants in VASP, 5 runs (95 to 102 atoms): 843 to 1,057 s each on 16 vCPUs (AMD EPYC).", "HSE06 levels in VASP, 4 runs (97 to 102 atoms): 154 to 203 s each on 16 vCPUs (AMD EPYC).", "r²SCAN optical spectrum in VASP, 4 runs (97 to 102 atoms): 444 to 731 s each on 16 vCPUs (AMD EPYC, Intel Xeon).", "r²SCAN+rVV10 elastic constants in VASP, with no result: 1,041 s on 16 vCPUs (AMD EPYC)."]}